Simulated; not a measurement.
{"formula": "Sr2GaSbO6", "space_group": "I4/m", "property": "point defect", "of": {"defect": "Ga on Sb's site"}, "method": {"name": "r²SCAN supercell at one k-point, searched from several starting structures in PBEsol, relaxed in VASP, given its energies by single points in our DFT code, corrected for its size, and set against HSE06's band edges", "program": "VASP 6.6.1 for the supercells' structures, with our DFT code for their energies, our DFT code for the band edges and the permittivity, and pydefect 0.10.1 for the correction", "known_error": "This sort of defect wasn't checked systematically, but donors' levels deeper than 0.1 eV were 0.4 eV from measured ones on average, and anion vacancies' 0.6 eV, and localised holes were up to 0.8 eV too deep; formation energies were 0.5 eV off for Schottky and Frenkel pairs, nearly all in halides, and a like calculation of neutral oxygen vacancies was 0.8 eV off. All those tests but the oxygen vacancies' had VASP's energies for the supercells, and not our DFT code's. The cells weren't relaxed again in our DFT code, which would usually change the energies only slightly. A capture's relaxation and emission peak are more sensitive to that."}, "notes": ["Charges from +4 to −2 were calculated, in a supercell of 60 atoms whose images lie 9.6 Å apart. There, at one mean-value k-point, away from Γ, VASP relaxed 30 defect structures with PBEsol, and then, with r²SCAN, the best at each charge that the defect held. A relaxation stops, often at its first step in the second functional, once it is predicted to gain under 4 meV more in the first or 8 meV in the second, and that gain is counted. One that runs out of steps may have up to 50 meV left. The size correction (after Kumagai and Oba) uses a static permittivity of 17.3 to 17.6 by axis.", "The remaining notes are on the crystal's structure and ground state.", "The gap in r²SCAN is typically 20 to 30% too narrow, by our tests."], "caution": "Some of these results are doubtful; see the notes after them.", "structure": {"cell": {"a": 5.535, "c": 7.961}, "sites": [["Sr", "4d", 0, 0.5, 0.25], ["Ga", "2a", 0, 0, 0], ["Sb", "2b", 0, 0, 0.5], ["O", "4e", 0, 0, 0.2513], ["O", "8h", 0.2151, 0.2847, 0]], "relaxed_in": "r²SCAN", "starting_structure": "a calculated one from the Materials Project"}, "values": {"host_band_gap_eV": 3.23, "stable_charges": null, "transition_levels": [{"charges": "+1/0", "above_valence_band_eV": null, "below_conduction_band_eV": null}, {"charges": "0/-1", "above_valence_band_eV": null, "below_conduction_band_eV": null}, {"charges": "-1/-2", "above_valence_band_eV": 1.32, "below_conduction_band_eV": 1.91, "kind": "hole localised at the defect"}], "formation_energy_with_fermi_level_at_valence_band_top_eV": {"+1": 1.9, "0": null, "-1": 3.85, "-2": 5.17}, "formation_energy_with_fermi_level_in_mid_gap_eV": 1.94, "growth_for_these_energies": {"favours_the_defect": "most", "chemical_potentials_from_elements_at_0_K_eV": {"Ga": -3.95, "Sb": -4.12}, "in_equilibrium_with": ["O₂ gas at 1000 K and 1 bar", "solid Sr₃Ga₄O₉ from the Materials Project", "solid Sr₆Sb₂O₁₁ (structure by analogy)"]}, "opposite_growth": {"chemical_potentials_from_elements_at_0_K_eV": {"Ga": -1.69, "Sb": -0.23}, "in_equilibrium_with": ["solid Sr₂Sb₂O₇ from the Materials Project", "solid Sr₂Sb₂O₅ (structure by analogy)"], "adds_to_formation_energy_eV": 1.63}, "unpaired_electrons": {"+1": 1, "0": 0, "-1": 1, "-2": 0}, "capture_of_a_carrier": {"charge_before": -1, "captures": "electron", "zero_phonon_line_eV": 1.91, "relaxation_energy_eV": 1.02, "mean_phonon_energy_meV": 50, "huang_rhys_factor": 20.3, "classical_barrier_to_nonradiative_capture_eV": 0.2, "emission_peak_if_radiative_eV": 0.9, "emission_width_at_300_K_eV": 0.61}}, "ground_state": {"method": "r²SCAN", "program": "our DFT code", "energy_above_hull_meV_per_atom": 0, "magnetic_order": "none"}, "notes_on_the_results": {"notes": ["Aligned by the mean electrostatic potential, HSE06's valence-band top lies 0.84 eV below r²SCAN's, and its conduction-band bottom 0.22 eV above r²SCAN's, whose gap is 2.18 eV with the supercell's settings. These values leave out spin–orbit coupling, which hardly changes the ground state's gap. Unless it is said below, a deep level stays put while those edges move, so its depth changes by that edge's shift.", "The formation energies and levels are from single points in our DFT code with r²SCAN, at the same k-point, on the structures that VASP relaxed: the perfect cell's and the defect's at charges of +2, +1, 0, −1 and −2, and also as the trapped hole distorts it. The elements' energies are our DFT code's too, as the chemical potentials are. The structures, the spins, the orbitals that decide which states count and the relaxation that follows a capture are VASP's. So are r²SCAN's own gap and band edges above, and the energy by which the perfect crystal traps a carrier, which therefore compares only roughly with the energies here.", "The charges' crossing (+1/−2) lies 1.09 eV above the valence-band top. At the level (−1/−2) the hole is localised on a single O (one with 2 Ga and 4 Sr neighbours). Its energy is taken from the orbital that it empties, in the distorted cell with that orbital filled, since r²SCAN would spread it out, and moves with the valence-band top from r²SCAN to HSE06.", "At a charge of −2, it has 6 O at 2.00 Å, where Sb had 6 O at 1.98 Å. At a charge of +1, with one unpaired electron and 68% of the atoms' spin on two O, it has 5 O at 1.82 to 2.05 Å, where Sb had 6 O at 1.98 Å (of which 1 O is now 2.44 Å away), and lies 0.4 Å off the site, and one O atom has moved 1.7 Å off its site, and two O have formed a bond of 1.42 Å. At a charge of −1 the defect has the localised hole. 62% of its orbital is on one O, with 16% on another O nearby. The first O's 2 bonds to Ga, of 1.94 to 2.01 Å, lengthen by between 0.06 and 0.09 Å, and its 4 bonds to Sr, of 2.66 Å, lengthen by between 0.07 and 0.10 Å.", "At a charge of −1 the defect can capture an electron from the conduction-band bottom, which frees 1.91 eV. The atoms then move, by 2.5 amu^½ Å in mass-weighted distance, and give 1.02 eV to phonons, so the emission peaks at 0.90 eV. Of that relaxation, 0.40 eV is the correction for the cell's size, mostly for the ions' polarisation beyond it. The motion and its forces are only those within the cell. By the forces that set off that motion, the phonons' mean energy is 50 meV, and so the Huang–Rhys factor is 20. That makes the band 0.53 eV wide at half its height in the cold, and 0.61 eV at 300 K. The two states' parabolas cross 0.20 eV up, which is the classical barrier to capture without light. Any error in HSE06's gap passes into these energies. Stiff modes rule the phonons' mean energy, so the Huang–Rhys factor is a lower bound. In our tests in GaN, this method's emission peaks were 0.15 to 0.9 eV too low.", "The closed shell at a charge of 0 came out unstable beside a stable open one, from whose structure it wasn't started. So a lower form or spin of it may have been missed, and its energy and levels aren't settled. By this method a hole also traps itself in the perfect crystal, by 0.35 eV, so no more than the rest of its depth binds it to the defect.", "These numbers aren't settled, and are only for information. The charges that came out stable are +1, −1 and −2. With the Fermi level at the valence-band top, the formation energy came out at 3.00 eV at a charge of 0. Counted from the valence-band top, the runs put the level (+1/−1) at 0.97 eV.", "With the Fermi level at the valence-band top, the formation energy is 3.21 eV at a charge of +2. By these runs that charge is never stable, and in a larger cell the defect may not keep it.", "O₂ is taken as no richer than at 1000 K and 1 bar, and all else is at 0 K. With the Fermi level less than 0.65 eV below the conduction-band bottom its energy is below zero, so it would form until it had pushed the Fermi level back.", "Its structure at a charge of 0 isn't described here, and may differ by bonds that are broken or made. Only the nearest neighbours are listed, so longer bonds may be left out. HSE06 often makes so wide a gap too narrow, by a few tenths of an eV or, in the widest, by over 2 eV, so levels may lie further from one edge or both than is given, and one just inside the true gap may be missed. The edges' error also passes into the formation energies of charged states, and of those with a shallow or localised carrier."]}, "run_times": {"this_property": ["Our DFT code, HSE06 single point with band energies (10 atoms, 4×4×4 k-mesh, bands at 2 k-points): 12 s on 16 vCPUs (AMD EPYC).", "Our DFT code, r²SCAN single point with band energies, 2 runs (10 atoms, 6×6×6 k-mesh): 12 s (bands at 4 k-points) and 19 s (bands at 16 k-points) on 4 vCPUs (Intel Xeon).", "Our DFT code, r²SCAN DFPT Γ-point phonons, permittivity and Born charges with their ground state (10 atoms, 5×5×5 k-mesh, further k-points of its own for the field's response): 45 s on 4 vCPUs (AMD EPYC 9R45).", "pydefect, finite-size charge corrections, 34 runs: 1 to 4 s each on 4 vCPUs, summing to 82 s.", "Our DFT code, r²SCAN single point, 7 runs (60 atoms, 1 k-point): from 18 s (charged cell) to 50 s on 4 vCPUs (Intel Xeon), summing to 3.8 min.", "Its runs, timed or not, include those on the perfect crystal, and any on an element, but not those behind its hull of competing phases."]}}